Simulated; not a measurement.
{"formula": "Cd4OS3", "space_group": "Pmn2_1", "property": "band gap under pressure", "method": {"name": "r²SCAN, from cells of slightly less and more volume with the shape and atoms relaxed, at 0 K", "program": "dft", "known_error": "In our tests of r²SCAN on nine mostly stiff crystals without moments, the gap's dE/d ln V was on average 1.0 eV from the measured one and its dE/dP 7 meV per GPa, though a soft crystal's error per GPa can be many times that."}, "notes": ["The remaining notes are on the crystal's structure and ground state.", "The gap of an oxide of Zn, Cd, In or tetravalent Sn in r²SCAN is often half the real one."], "structure": {"cell": {"a": 8.03, "b": 6.96, "c": 6.507}, "sites": [["Cd", "2a", 0, 0.1262, 0], ["Cd", "2a", 0, 0.8214, 0.4485], ["Cd", "4b", 0.2285, 0.6793, 0.0023], ["O", "2a", 0, 0.8263, 0.1096], ["S", "2a", 0, 0.1543, 0.6091], ["S", "4b", 0.2465, 0.3294, 0.1117]], "relaxed_in": "r²SCAN", "starting_structure": "a calculated one from the Alexandria database"}, "values": {"gap_slope_with_pressure_meV_per_GPa": 25.3, "gap_slope_with_log_volume_eV": -1.76, "least_direct_gap_slope_with_log_volume_eV": -1.76, "hydrostatic_bulk_modulus_GPa": 69.6}, "ground_state": {"method": "r²SCAN", "program": "dft", "energy_above_hull_meV_per_atom": 37, "band_gap_eV": 1.14, "magnetic_order": "none"}, "notes_on_the_results": {"notes": ["With 2% less and more volume (steps of 0.02 in ln V), and the shape and atoms relaxed, the pressure changes by +1.45 and −1.33 GPa, which is a bulk modulus of 69.6 GPa. Each 1% of volume changes a by 0.35%, b by 0.33% and c by 0.32%.", "The r²SCAN gap changes by +35 meV when squeezed and by −36 meV when stretched, so dE/d ln V is −1.76 eV and dE/dP is 25.3 meV per GPa.", "The gap stays direct, so the least direct gap has nearly the same slope."]}, "run_times": {"this_property": ["r²SCAN relaxation in a fixed cell, 6 runs (16 atoms, 120 k-points): from 16 s (1 step) to 36 s (4 steps) on 16 vCPUs (AMD EPYC), summing to 2.7 min.", "r²SCAN single point with band energies, 2 runs (16 atoms, 36 k-points, bands at 46 k-points): 16 to 18 s each on 16 vCPUs (AMD EPYC).", "r²SCAN single point with band energies (16 atoms, 36 k-points, bands at 30 k-points): 39 s on 4 vCPUs (AMD EPYC).", "Together these used 55 vCPU-minutes."]}}